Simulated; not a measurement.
{"formula": "SrCaTeSe", "space_group": "R3m", "property": "point defect", "of": {"defect": "Sr vacancy"}, "method": {"name": "r²SCAN+rVV10 supercell at one k-point, searched from several starting structures in PBEsol, corrected for its size, and set against HSE06's band edges", "program": "VASP 6.6.1, with our DFT code for the band edges and the permittivity, and pydefect 0.10.1 for the correction", "known_error": "This sort of defect wasn't checked systematically, but donors' levels deeper than 0.1 eV were 0.4 eV from measured ones on average, and anion vacancies' 0.6 eV, and localised holes were up to 0.8 eV too deep; formation energies were 0.5 eV off for Schottky and Frenkel pairs, nearly all in halides, and a like calculation of neutral oxygen vacancies was 0.8 eV off."}, "notes": ["Charges from +2 to −2 were calculated, in a supercell of 48 atoms whose images lie 11.8 Å apart. There, at one mean-value k-point, away from Γ, VASP relaxed 25 defect structures with PBEsol, and then, with r²SCAN+rVV10, the best at each charge that the defect held. A relaxation stops, often at its first step in the second functional, once it is predicted to gain under 4 meV more in the first or 8 meV in the second, and that gain is counted. One that runs out of steps may have up to 50 meV left. The size correction (after Kumagai and Oba) uses a static permittivity of 10.8 to 10.9 by axis.", "At a charge of 0 or above, the vacancy's holes can bond the anions around it in many ways. So further starting structures brought those anions together, or moved one towards the empty site. The most promising new structures, if any, were also relaxed in r²SCAN+rVV10, and count where it finds them clearly lower. A still lower one isn't ruled out.", "The remaining notes are on the crystal's structure and ground state.", "The gap in r²SCAN+rVV10 is typically 20 to 30% too narrow, by our tests.", "With spin–orbit coupling a gap in r²SCAN+rVV10 is usually too narrow, so it needn't be nearer the real one than the gap without."], "caution": "Some of these results are doubtful; see the notes after them.", "values": {"host_band_gap_eV": 2.41, "stable_charges": null, "transition_levels": [{"charges": "0/-1", "above_valence_band_eV": null, "below_conduction_band_eV": null}, {"charges": "-1/-2", "above_valence_band_eV": 0.79, "below_conduction_band_eV": 1.63}], "formation_energy_with_fermi_level_at_valence_band_top_eV": {"+2": 1.69, "0": null, "-1": 2.49, "-2": 3.27}, "formation_energy_with_fermi_level_in_mid_gap_eV": 0.86, "growth_for_these_energies": {"favours_the_defect": "most", "chemical_potentials_from_elements_at_0_K_eV": {"Sr": -4.08}, "in_equilibrium_with": ["the phases into which the crystal would decompose, in its place", "elemental Te", "solid SrTe from the Materials Project"]}, "opposite_growth": {"chemical_potentials_from_elements_at_0_K_eV": {"Sr": -0.1}, "in_equilibrium_with": ["the phases into which the crystal would decompose, in its place", "elemental Ca", "solid CaSe from the Materials Project", "solid SrSe from the Materials Project"], "adds_to_formation_energy_eV": 3.98}, "unpaired_electrons": {"-1": 1, "-2": 0}, "capture_of_a_carrier": {"charge_before": -1, "captures": "electron", "zero_phonon_line_eV": 1.63, "relaxation_energy_eV": 0.36, "mean_phonon_energy_meV": 19, "huang_rhys_factor": 18.4, "classical_barrier_to_nonradiative_capture_eV": 1.12, "emission_peak_if_radiative_eV": 1.27, "emission_width_at_300_K_eV": 0.33}}, "structure": {"cell": {"a": 4.442, "c": 21.86}, "sites": [["Sr", "3a", 0, 0, 0], ["Ca", "3a", 0, 0, 0.4895], ["Te", "3a", 0, 0, 0.2401], ["Se", "3a", 0, 0, 0.7486]], "relaxed_in": "r²SCAN+rVV10", "starting_structure": "a calculated one from the Alexandria database"}, "ground_state": {"method": "r²SCAN+rVV10", "program": "our DFT code", "energy_above_hull_meV_per_atom": 42, "magnetic_order": "none"}, "notes_on_the_results": {"notes": ["Aligned by the mean electrostatic potential, HSE06's valence-band top lies 0.25 eV below r²SCAN+rVV10's, and its conduction-band bottom 0.17 eV above r²SCAN+rVV10's, whose gap is 1.98 eV with the supercell's settings. These values leave out spin–orbit coupling, which narrows the ground state's gap by 0.24 eV. Unless it is said below, a deep level stays put while those edges move, so its depth changes by that edge's shift.", "The level (0/−1) isn't given: a further hole may well be held like the one before it, but this method can't show how deeply. At the level (−1/−2) the hole is localised on a single Te (one with 3 Ca and 2 Sr neighbours), though it is at the point of spreading. Its energy is taken from the orbital that it empties, in the distorted cell with that orbital filled, since r²SCAN would spread it out, and moves with the valence-band top from r²SCAN to HSE06.", "At a charge of −2, its 3 nearest Se (at first 3.13 Å away) move about 0.1 Å outwards, and its 3 nearest Te (at first 3.28 Å away) move by under 0.05 Å on average. At a charge of +2, one Te atom nearby moves 2.8 Å, into the empty site, and then has 2 Te at 2.98 Å and 2 Se at 3.06 Å. At a charge of −1 the defect has the localised hole. 49% of its orbital is on one Te, with 22% in all on two more Te nearby. The first Te's 3 bonds to Ca, of 3.11 Å, lengthen by between 0.07 and 0.21 Å, and its 2 bonds to Sr, of 3.24 Å, lengthen by 0.09 Å.", "These energies put the crystal 42 meV per atom above its competing phases of other formulas, so it is taken as level with them, which narrows the chemical potentials' range or fixes them.", "At a charge of −1 the defect can capture an electron from the conduction-band bottom, which frees 1.63 eV. The atoms then move, by 2.9 amu^½ Å in mass-weighted distance, and give 0.36 eV to phonons, so the emission peaks at 1.27 eV. Of that relaxation, 0.16 eV is the correction for the cell's size, mostly for the ions' polarisation beyond it. The motion and its forces are only those within the cell. By the forces that set off that motion, the phonons' mean energy is 19 meV, and so the Huang–Rhys factor is 18. That makes the band 0.20 eV wide at half its height in the cold, and 0.33 eV at 300 K. The two states' parabolas cross 1.1 eV up, which is the classical barrier to capture without light. Any error in HSE06's gap passes into these energies. Stiff modes rule the phonons' mean energy, so the Huang–Rhys factor is a lower bound. In our tests in GaN, this method's emission peaks were 0.15 to 0.9 eV too low.", "These further numbers aren't settled. A state at a charge of 0 isn't counted, since this method can't put a further, loosely held hole on the same footing as the trapped first one. If it is counted, then by r²SCAN+rVV10's own states, at +2, +1, 0 and −2, without the trapped one, (+2/0) lies 0.33 eV above the valence-band top, and (0/−2) lies 0.46 eV above the valence-band top.", "Whether a charge more positive than 0 is stable isn't known, since that turns on an energy that this method can't give.", "These numbers aren't settled, and are only for information. The charges that came out stable are +2, −1 and −2. With the Fermi level at the valence-band top, the formation energy came out at 2.45 eV at a charge of +1 and 2.42 eV or less at 0. A bound isn't a run's energy, but that of the next charge with a weakly bound carrier added. Counted from the valence-band top, the runs put the level (+2/−1) at 0.27 eV.", "With the Fermi level less than 0.78 eV below the conduction-band bottom its energy is below zero, so it would form until it had pushed the Fermi level back.", "At a charge of +2 it has in effect become Te on Sr's site beside a vacancy of Te. No barrier to that change was calculated, so a plain vacancy may persist, with other levels. Only the nearest neighbours are listed, so longer bonds may be left out. HSE06 often makes so wide a gap too narrow, by a few tenths of an eV or, in the widest, by over 2 eV, so levels may lie further from one edge or both than is given, and one just inside the true gap may be missed. The edges' error also passes into the formation energies of charged states, and of those with a shallow or localised carrier."]}, "run_times": {"this_property": ["Our DFT code, r²SCAN single point, 2 runs (4 atoms): 6 s (108 k-points) and 10 s (338 k-points) on 4 vCPUs (AMD EPYC).", "Our DFT code, r²SCAN single point with band energies, 2 runs (4 atoms, 108 k-points): 8 s (bands at 8 k-points) and 13 s (bands at 69 k-points) on 4 vCPUs (AMD EPYC).", "Our DFT code, HSE06 single point (4 atoms, 108 k-points): 14 s on 16 vCPUs (AMD EPYC).", "Our DFT code, r²SCAN single point with band energies (4 atoms, 196 k-points, bands at 4 k-points): 7 s on 4 vCPUs (AMD EPYC).", "Our DFT code, r²SCAN DFPT Γ-point phonons, permittivity and Born charges with their ground state (4 atoms, 108 k-points, further k-points of its own for the field's response): 47 s on 4 vCPUs (AMD EPYC).", "pydefect, finite-size charge corrections, 26 runs: 1 to 3 s each on 4 vCPUs (AMD EPYC), summing to 43 s.", "Its runs, timed or not, include those on the perfect crystal, and any on an element, but not those behind its hull of competing phases."]}}